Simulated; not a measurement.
{"material": "amorphous Ge₁₈Sn₁₀Se₇₂", "family": "selector and phase-change alloys", "design": {"base": "Se", "second": "Sn", "second_percent": 10, "third": "Ge", "third_percent": 18, "fourth": null, "fourth_percent": 0}, "nominal_atomic_percent": {"Ge": 18.0, "Se": 72.0, "Sn": 10.0}, "method": "One cell of this glass, which learned potentials quenched from the melt and DFT then relaxed. One cell's values scatter about the glass's. The melts were cooled under a load, which was chosen to bring six trial glasses near their measured densities. So fast a quench leaves more disorder than a real glass has, and the composition may really crystallise or unmix. VASP then calculated the cells in r²SCAN+rVV10 at one k-point, without spin. A cell counts as relaxed if no force is over 0.15 eV/Å. A learned potential proposes how the ions follow a strain or a field, and directions in which it slides are pinned. That can leave one cell's modulus a fifth too high. The moduli are Voigt's averages, an upper bound. Neighbours are counted within 0.4 Å of the sum of their covalent radii but not across four-membered rings, and their means are over the atoms. The mean bond length averages each kind of bond's median. The formation energy is from the elements' crystals and molecules, whose runs had their own cutoff and k-meshes, with no correction. The electrons' responses are plain r²SCAN's. The spectrum is of independent electrons on a finer mesh, with the empty bands raised by HSE06's shift. Tauc's line is fitted where α is 100,000 to 400,000 per cm. The index is at 1550 nm, from that spectrum alone. The index leaves out the defects' absorption, below the Tauc gap or under 0.25 eV in r²SCAN. A nearly gapless cell's index can be a fifth from the others'.", "check_against_measurements": {"summary": "Against measurements on chalcogenide films and glasses, this method's mean error, and its root-mean-square error in a change, were: density 3% low and 4% (32 cases, and 1 with no value); Young's modulus 14% low and 20% (32 cases); index 7% high and 11% (18 cases); dielectric constant κ 4% high and 24% (8 cases, and 2 with no value); Tauc gap 22% low and 29% (27 cases). Over amorphous materials of all sorts, they were 1% high and 2% for 50 bond lengths, and 1% high and 13% for 53 coordination numbers. Between like materials the Tauc gap did no better than predicting no change. There were too few cases to judge dielectric constant κ. No formation energy or thermal conductivity was compared.", "properties": {"density": {"bar": "met", "least_change_taken_as_resolved": "10%"}, "Young's modulus": {"bar": "missed, with an error in a change of 20%, against a bar of 13% and 44% for predicting no change", "least_change_taken_as_resolved": "22%"}, "refractive index": {"bar": "missed, with an error in a change of 11%, against a bar of 3.5% and 22% for predicting no change", "least_change_taken_as_resolved": "13%"}, "mean bond length": {"bar": "missed, with an error in a change of 2.7% among films, against a bar of 2% and 22% for predicting no change", "least_change_taken_as_resolved": "4%"}, "mean coordination number": {"bar": "missed, with an error in a change of 13% (15% among films), against a bar of 10% and 69% for predicting no change", "least_change_taken_as_resolved": "17%"}}, "failed": {"Tauc gap, between like materials": "an error in a change of 29%, against a bar of 9% and 24% for predicting no change"}}, "atoms_in_the_cell": {"Ge": 18, "Se": 72, "Sn": 10}, "density_g_per_cm3": 4.4, "youngs_modulus_gpa": 14.18, "mean_coordination": 2.56, "mean_bond_length_angstrom": 2.435, "formation_energy_ev_per_atom": -0.185, "static_dielectric_constant": 10.295, "refractive_index": 2.583, "tauc_gap_ev": 1.473, "bulk_modulus_gpa": 12.96, "shear_modulus_gpa": 5.381, "electronic_dielectric_constant": 6.838, "hse06_gap_between_levels_at_gamma_ev": 0.975, "failures": [], "structure_from_the_learned_potential": {"cubic_cell_side_angstrom": 14.509, "positions_angstrom": {"Ge": [[10.132, 11.134, 9.897], [13.905, 10.312, 0.527], [1.161, 5.796, 9.816], [5.312, 5.284, 11.033], [0.849, 1.037, 4.135], [3.72, 11.385, 8.94], [9.511, 5.63, 13.902], [10.011, 8.082, 4.235], [2.046, 5.574, 6.55], [2.5, 6.126, 3.136], [2.401, 13.243, 6.305], [0.833, 11.915, 3.368], [4.973, 2.171, 12.691], [13.454, 0.66, 11.345], [7.505, 7.835, 1.704], [3.887, 7.774, 8.853], [8.513, 12.669, 7.791], [4.313, 7.73, 0.633]], "Se": [[10.877, 12.635, 8.243], [6.043, 8.302, 3.546], [8.399, 12.549, 2.576], [1.936, 0.782, 2.011], [9.301, 3.353, 13.267], [9.529, 9.035, 2.099], [2.578, 8.037, 13.587], [2.928, 4.563, 10.976], [6.67, 0.887, 13.659], [1.384, 11.56, 9.406], [1.114, 11.898, 1.009], [12.117, 6.991, 4.423], [2.986, 12.421, 12.198], [11.283, 4.912, 9.952], [7.55, 0.277, 8.224], [4.532, 9.643, 7.571], [5.37, 7.619, 10.744], [4.217, 5.869, 7.509], [4.242, 9.353, 2.378], [13.957, 9.3, 12.969], [14.116, 5.857, 11.579], [7.329, 12.055, 0.553], [6.37, 8.471, 14.218], [12.14, 14.406, 1.857], [6.405, 3.308, 4.018], [0.703, 0.905, 9.756], [14.032, 2.974, 4.103], [9.091, 3.4, 6.98], [3.01, 12.121, 4.279], [4.279, 13.321, 7.716], [13.955, 13.626, 4.297], [4.846, 11.598, 11.03], [13.745, 12.955, 12.13], [0.814, 7.429, 5.874], [2.684, 4.301, 4.661], [5.881, 2.636, 6.161], [10.601, 0.35, 0.053], [13.786, 10.258, 4.1], [11.885, 6.295, 6.662], [11.688, 11.148, 0.776], [0.572, 12.001, 7.24], [11.615, 9.277, 9.872], [9.493, 11.978, 12.006], [6.817, 4.074, 9.642], [2.221, 1.085, 6.038], [8.273, 7.408, 8.404], [13.538, 2.431, 12.916], [8.48, 6.995, 12.24], [7.82, 12.359, 5.618], [8.194, 6.761, 4.959], [2.777, 1.69, 13.484], [7.916, 10.774, 9.114], [8.034, 5.536, 1.324], [5.589, 4.447, 13.216], [11.314, 2.713, 6.917], [0.606, 4.378, 8.025], [4.319, 5.626, 1.696], [5.099, 12.354, 1.258], [10.431, 3.734, 2.72], [13.929, 8.74, 2.314], [7.866, 0.342, 2.869], [10.186, 9.892, 5.776], [3.955, 1.934, 2.459], [7.149, 0.344, 5.852], [11.7, 6.333, 14.286], [11.289, 0.884, 10.414], [1.135, 4.118, 0.557], [4.846, 1.424, 10.42], [11.121, 0.681, 5.777], [0.458, 5.947, 1.862], [2.514, 8.171, 4.37], [1.642, 8.073, 9.533]], "Sn": [[5.683, 0.325, 1.446], [10.568, 8.26, 7.719], [8.844, 5.641, 10.109], [11.336, 3.057, 11.769], [8.767, 4.249, 4.568], [2.679, 0.341, 11.289], [11.503, 12.838, 13.328], [11.824, 1.781, 3.568], [1.7, 5.666, 13.105], [11.252, 8.813, 13.214]]}}, "structure_relaxed_by_dft": {"cubic_cell_side_angstrom": 14.561, "positions_angstrom": {"Ge": [[10.21, 11.235, 9.866], [13.976, 10.406, 0.422], [1.167, 5.829, 9.885], [5.29, 5.352, 11.054], [0.742, 0.995, 4.292], [3.806, 11.466, 8.962], [9.539, 5.701, 13.923], [10.034, 8.06, 4.218], [2.021, 5.585, 6.603], [2.491, 6.089, 3.207], [2.526, 13.156, 6.233], [0.802, 12.072, 3.257], [5.039, 2.251, 12.907], [13.518, 0.734, 11.437], [7.539, 7.776, 1.733], [3.884, 7.816, 8.863], [8.623, 12.863, 7.75], [4.301, 7.722, 0.768]], "Se": [[11.0, 12.763, 8.265], [6.136, 8.09, 3.648], [8.274, 12.284, 2.385], [1.827, 0.897, 2.147], [9.354, 3.429, 13.237], [9.57, 8.992, 2.059], [2.563, 8.048, 13.76], [2.958, 4.538, 10.974], [6.8, 1.393, 14.196], [1.457, 11.648, 9.344], [0.99, 12.151, 0.893], [12.179, 7.036, 4.447], [2.831, 12.384, 12.132], [11.275, 4.978, 9.914], [7.5, 0.325, 8.289], [4.583, 9.678, 7.611], [5.334, 7.688, 10.779], [4.208, 5.877, 7.557], [4.346, 9.324, 2.529], [14.023, 9.426, 12.891], [14.258, 5.894, 11.717], [7.411, 12.139, 0.231], [6.35, 8.441, 14.344], [12.157, 14.366, 1.931], [6.361, 3.396, 4.024], [0.791, 1.002, 9.927], [13.975, 2.925, 4.266], [9.064, 3.369, 6.992], [3.034, 12.296, 4.06], [4.461, 13.286, 7.589], [13.894, 13.625, 4.337], [4.837, 11.715, 11.107], [13.772, 13.055, 12.175], [0.779, 7.411, 5.886], [2.691, 4.268, 4.748], [5.961, 2.898, 6.274], [10.614, 0.339, 0.12], [13.9, 10.309, 3.924], [11.838, 6.291, 6.652], [11.723, 11.143, 0.729], [0.961, 11.536, 7.041], [11.663, 9.331, 9.828], [9.58, 12.074, 12.004], [6.817, 4.108, 9.711], [2.101, 0.945, 6.205], [8.269, 7.547, 8.505], [13.535, 2.502, 13.027], [8.49, 7.076, 12.272], [7.993, 12.593, 5.573], [8.25, 6.688, 4.957], [2.843, 1.699, 13.676], [7.984, 10.965, 9.083], [8.069, 5.494, 1.287], [5.558, 4.597, 13.265], [11.344, 2.791, 6.838], [0.553, 4.424, 8.09], [4.307, 5.576, 1.759], [5.098, 12.364, 0.676], [10.432, 3.621, 2.708], [14.249, 8.808, 2.161], [7.8, 0.02, 2.873], [10.076, 9.891, 5.752], [3.952, 1.7, 2.775], [6.978, 0.489, 5.938], [11.727, 6.425, 14.289], [11.402, 1.003, 10.398], [1.245, 4.059, 0.604], [4.983, 1.316, 10.684], [11.085, 0.666, 5.861], [0.432, 5.781, 1.939], [2.516, 8.175, 4.378], [1.645, 8.112, 9.583]], "Sn": [[5.599, 0.163, 1.533], [10.558, 8.303, 7.693], [8.837, 5.711, 10.14], [11.407, 3.172, 11.766], [8.757, 4.143, 4.568], [2.735, 0.356, 11.472], [11.528, 12.919, 13.41], [11.808, 1.695, 3.638], [1.837, 5.635, 13.197], [11.316, 8.903, 13.173]]}}, "run_times": ["melt and quench on a learned NEP in LAMMPS, and an anneal on PET-MAD-S 1.6, 6 runs (100 atoms): 1,417 to 1,509 s each on 4 vCPUs (AMD EPYC).", "r²SCAN+rVV10 relaxation in VASP, 6 runs (100 atoms): 482 to 1,721 s each on 16 vCPUs (AMD EPYC).", "r²SCAN response to a field in VASP, 4 runs (100 atoms): 2,446 to 4,049 s each on 16 vCPUs (AMD EPYC, Intel Xeon).", "r²SCAN+rVV10 force constants in VASP, 4 runs (100 atoms): 535 to 815 s each on 16 vCPUs (AMD EPYC).", "r²SCAN+rVV10 elastic constants in VASP, 6 runs (100 atoms): 649 to 1,700 s each on 16 vCPUs (AMD EPYC, Intel Xeon).", "HSE06 levels in VASP, 4 runs (100 atoms): 171 to 247 s each on 16 vCPUs (AMD EPYC).", "r²SCAN optical spectrum in VASP, 4 runs (100 atoms): 463 to 686 s each on 16 vCPUs (AMD EPYC, Intel Xeon)."]}